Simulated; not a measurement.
{"property": "binding of a point defect to a dislocation", "host": "Si", "host_structure": "diamond-cubic", "dislocation": "90° Shockley partial", "burgers_vector": "1/6⟨112⟩, 2.22 Å long", "line": "⟨110⟩", "glide_plane": "{111}", "form": "glide set, with the double-period reconstruction", "defect": "Sn in place of Si", "series": ["Substitutes for Si, and its vacancy, at the 90° Shockley partial (double period) in Si, by defect", "Sn in place of Si at the dislocations of Si, by dislocation", "Substitutional Sn at the 90° Shockley partial (double period) in diamond-cubic elements, by host"], "definition": "The defect's energy in the perfect crystal less that at its best place found at the core, each over the same cell without it, so that a positive value means attraction. The defect is defined by the atoms added and removed, and may take any shape. The main value has the Fermi level at the middle of each method's own gap, and on each side the charge that HSE06 makes stable there, among those found. The cores' own bands keep their filling.", "cell": "A periodic cell of 576 atoms, 15.4 Å long along the line, has two straight dislocations of opposite sign, joined by a ribbon of intrinsic stacking fault. Each lies 19 Å from the nearest other, and the cell was strained to cancel its mean stress, except along the line. One dislocation takes the defect.", "method": "Plane-wave PAW DFT in our DFT code, at 0 K, with no vibrations or spin–orbit coupling. Every run has a cutoff of 330 eV (the middle of its fade, and below the program's default for many elements) and Gaussian smearing of 0.01 eV. r²SCAN relaxed the structures, at its own lattice. The values in HSE06 and a dielectric-dependent r²SCAN hybrid (8.5% exact exchange, which is 1/ε∞ in r²SCAN) are single points on those. Each supercell's energy follows our DFT code's search for lower electronic states, magnetic ones included. The reference is a perfect supercell of 576 atoms with the same length along the line. Forces are under 0.02 eV/Å, at the k-point (¼, ¼, ¼). Charged cells have Kumagai and Oba's correction, with r²SCAN's static permittivity (a mean of 11.7), and the two cells are aligned by the potential at the atoms farthest from the cores. A charge counts only where our own test finds its carriers bound to the defect, and not spread through the cell or along a core. A carrier that only a hybrid's own relaxation would trap is missed.", "search": "At the core the learned potential PET-MAD made 79 relaxations, from unlike sites and from random leaps. At each charge of the main search another learned potential relaxed 59 starts. DFT relaxed 12 structures: the lowest of those and some sites picked for their strain or bonding, and at other charges its own lowest and some with a bond opened. The perfect crystal was searched likewise, with 3 in DFT.", "known_errors": "This kind of calculation missed its small check against measurements. In Si, r²SCAN binds neutral O 44% and neutral B 90% more strongly than measured, and neutral Au 53% more weakly, though measurements average over sites. A weaker check of sites, mostly against images of nitride alloys, passed with 9 of 10: in eight cases in GaN, AlN and diamond (four from one experiment) r²SCAN puts the solute on the observed side of the core, as its size alone would, and in GaN it picks the dislocation that gathers more Al, but not the one that gathers more Mg. Binding energies in other hosts, and the charge levels, are unchecked. In 15 repeats, a cell with 1.8 times the atoms changed r²SCAN's binding by 0.025 eV (3%) on average, and by up to 0.08 eV (20%) for a charged dopant in GaAs. In 5, a longer line changed it by 0.016 eV (1%) on average. In 29 random cases, two searches from different seeds, one twice as wide and neither with exchanges of atoms, gave main values within 0.05 eV in 25. For a vacancy and an interstitial in SiC they differed by 0.6 and 0.7 eV (19 and 66%). In 6 cases the energy at some charge differed by over 0.1 eV, so the other charges and the levels are less sure. On 67 bindings in 14 semiconductors, r²SCAN in VASP differed by 0.024 eV (2%) on average, and at most by 0.18 eV (43%), for Cu in InP. That leaves out five in which VASP ended in another spin state, and those in which it gave no value. In 58 tests of r²SCAN, PBEsol and RPBE on small cells, these settings gave forces within 0.5% of those at 600 eV with the default cores.", "charge": {"at_the_core": 0, "in_the_perfect_crystal": 0}, "binding_energy_eV": {"r²SCAN": 0.5, "HSE06": 0.5, "dielectric-dependent r²SCAN hybrid": 0.51}, "agreement": "All find attraction. They span 0.01 eV, or 2% of their mean size.", "by_charge": {"+2": {"r²SCAN at the core": "leaves holes in a band", "r²SCAN in the perfect crystal": "leaves holes in a band"}, "0": {"r²SCAN at the core": "4 Si at 2.56–2.62 Å, 0.0 μB", "r²SCAN in the perfect crystal": "4 Si at 2.53 Å, 0.0 μB", "binding_eV": {"r²SCAN": 0.5, "HSE06": 0.5}}, "−2": {"r²SCAN at the core": "leaves electrons in a band", "r²SCAN in the perfect crystal": "leaves electrons in a band"}}, "charge_levels": {"about": "Transitions between the charges that count, in eV above the perfect crystal's valence edge, so with no shallow, hydrogen-like ones. HSE06 has only the charges that r²SCAN makes stable in or near its gap, at the core or in the crystal. The core's are given only within the window in which the clean core stays neutral, as judged by the clean array's bands and by opening a bond to trap two carriers.", "r²SCAN": {"crystal's_gap": 0.77, "in_the_perfect_crystal": "none found", "window": [0.07, 0.59], "at_the_core": "none found", "binding_eV_with_the_Fermi_level_at_the_window's_ends": [0.5, 0.5]}, "HSE06": {"crystal's_gap": 1.15, "in_the_perfect_crystal": "none found", "window": [0.09, 0.97], "at_the_core": "none found", "binding_eV_with_the_Fermi_level_at_the_window's_ends": [0.5, 0.5]}}, "by_place": {"about": "r²SCAN's binding at each unlike place that it relaxed, with the charge 0 there and in the perfect crystal.", "columns": ["x from the core's middle (Å)", "y", "the clean site's volume (% over the crystal's)", "nearest atoms", "binding (eV)"], "rows": [[2.2, 3.5, 6.6, "4 Si at 2.56–2.62 Å", 0.5], [-1.2, 3.5, 4.6, "4 Si at 2.54–2.62 Å", 0.42], [0.1, 2.8, 6.6, "4 Si at 2.56–2.60 Å", 0.37], [0.6, -0.4, 0.0, "4 Si at 2.51–2.61 Å", 0.17], [-11.0, -8.9, 0.1, "4 Si at 2.53–2.54 Å", 0.01, "between the dislocations"], [-2.2, -3.6, -5.9, "4 Si at 2.48–2.52 Å", -0.38]]}, "structures_in_r²SCAN": {"about": "Of the main states. Atoms are given in Å from the guest, with z along the line, and at the core y normal to {111}. The crystal's nearest neighbours are 2.36 Å apart. A Löwdin charge depends on its basis, and suits only a comparison of the two places.", "clean_core": {"period_ang": 7.7, "in_7.70_ang_of_line": {"rings_of_3_4_5_or_7_atoms": {"5": 4, "7": 8}, "atoms_without_their_four_usual_neighbours": {}}, "shortest_and_longest_bonds_ang": {"Si–Si": [2.31, 2.46]}, "least_and_greatest_bond_angle_deg": [94, 134]}, "at_the_core": {"ang_from_the_core's_middle": 4.1, "side": "away from the extra half-plane (stretched)", "clean_site's_Voronoi_volume_percent_over_the_crystal's": 6.6, "clean_site's_neighbours": {"Si": 4}, "electron's_potential_energy_at_the_clean_site_over_the_far_atoms'_eV": -0.35, "nearest_atoms": "4 Si at 2.56–2.62 Å", "ang_off_its_site": 0.04, "host_atoms_that_moved_over_0.3_bonds": 0, "Lowdin_charge_e": 0.17, "moment_added_to_the_cell_muB": 0.0, "atoms": ["Sn 0.00 0.00 0.00", "Si 1.37 -0.71 2.04", "Si 1.41 -0.71 -2.04", "Si 0.01 2.60 0.00", "Si -2.51 -0.77 0.11", "Si 1.58 -3.06 1.78", "Si 0.16 0.14 -3.87", "Si 0.16 0.14 3.90", "Si -3.42 0.07 -1.90", "Si -1.11 3.31 1.95", "Si -1.11 3.32 -1.94", "Si -3.43 0.06 2.08", "Si 0.65 -3.95 -0.26", "Si 2.28 3.33 0.00", "Si 3.55 0.17 1.94", "Si 3.57 0.19 -1.94", "Si 1.84 -3.03 -2.05"]}, "in_the_perfect_crystal": {"nearest_atoms": "4 Si at 2.53 Å", "ang_off_its_site": 0.0, "host_atoms_that_moved_over_0.3_bonds": 0, "Lowdin_charge_e": 0.17, "moment_added_to_the_cell_muB": 0.0, "relaxation_volume_from_the_cell's_pressure_ang3": 11.8, "atoms": ["Sn 0.00 0.00 0.00", "Si 1.20 -0.85 2.06", "Si 1.20 -0.85 -2.06", "Si -2.39 -0.85 0.00", "Si 0.00 2.53 0.00", "Si 0.00 0.00 3.89", "Si 0.00 0.00 -3.89", "Si -3.38 0.00 1.95", "Si -3.38 0.00 -1.95", "Si -2.25 -3.18 0.00", "Si 2.25 3.18 0.00", "Si 3.38 0.00 1.95", "Si -1.12 3.19 1.95", "Si 3.38 0.00 -1.95", "Si 1.13 -3.18 1.95", "Si -1.12 3.19 -1.95", "Si 1.13 -3.18 -1.95"]}}, "run_times": ["r²SCAN relaxation of the host alone in the dipole's cell, with a search for lower electronic states, in our DFT code (576 atoms): 339 s on 32 vCPUs (AMD EPYC).", "a search of a defect's sites and shapes, with the learned potential PET-MAD, 2 runs (576 atoms): 245 to 326 s each on 16 vCPUs (AMD EPYC).", "r²SCAN relaxation of the defect in the dipole's cell, with a search for lower electronic states, in our DFT code, 12 runs (576 atoms): 304 to 463 s each on 32 vCPUs (AMD EPYC).", "relaxations with a learned potential, and not DFT, 6 runs (576 atoms): 4 to 17 s each on one shared H100.", "HSE06 single point of the defect in the dipole's cell, with a search for lower electronic states, in our DFT code (576 atoms): 47 s on one H100.", "HSE06 single point of the host alone in the dipole's cell, with a search for lower electronic states, in our DFT code (576 atoms): 44 s on one H200.", "r²SCAN relaxation of carriers that the clean core traps, in the dipole's cell, with a search for lower electronic states, in our DFT code, 2 runs (576 atoms): 328 to 339 s each on 32 vCPUs (AMD EPYC).", "dielectric-dependent r²SCAN hybrid single point of the defect in the dipole's cell, with a search for lower electronic states, in our DFT code (576 atoms): 59 s on one H200.", "dielectric-dependent r²SCAN hybrid single point of the host alone in the dipole's cell, with a search for lower electronic states, in our DFT code (576 atoms): 54 s on one H200.", "r²SCAN relaxation of the host alone in the perfect supercell, with a search for lower electronic states, in our DFT code (576 atoms): 321 s on 32 vCPUs (AMD EPYC).", "r²SCAN relaxation of the defect in the perfect supercell, with a search for lower electronic states, in our DFT code, 3 runs (576 atoms): 305 to 385 s each on 32 vCPUs (AMD EPYC).", "HSE06 single point of the defect in the perfect supercell, with a search for lower electronic states, in our DFT code (576 atoms): 48 s on one H100.", "HSE06 single point of the host alone in the perfect supercell, with a search for lower electronic states, in our DFT code (576 atoms): 47 s on one H100.", "dielectric-dependent r²SCAN hybrid single point of the defect in the perfect supercell, with a search for lower electronic states, in our DFT code (576 atoms): 59 s on one H200.", "dielectric-dependent r²SCAN hybrid single point of the host alone in the perfect supercell, with a search for lower electronic states, in our DFT code (576 atoms): 56 s on one H200."]}